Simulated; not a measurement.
{"formula": "Sn2OF2", "space_group": "C2/m", "property": "band gap", "method": {"name": "HSE06, without phonons or spin–orbit coupling, but for the values that name the coupling", "program": "dft", "known_error": "In our tests on 31 oxides and halides of Zn, Cd, Ga, In, Ge, Sn or Sb, HSE06's gap was nearly always narrower than the measured one, by 0.55 eV on average."}, "notes": ["HSE06's band edges were sought on its k-mesh, at points where the ground state's bands lie at or near their edges, and where its own levels pointed to a narrower gap. So a place that symmetry doesn't fix is usually taken from those bands, and is only rough.", "The change that spin–orbit coupling makes to the gap is from HSE06 made self-consistent with it.", "Coordinates of k are in the reciprocal axes of the conventional cell."], "caution": "The crystal's structure or ground state is in some doubt; see the notes after the results.", "values": {"band_gap_eV": 3.12, "gap_type": "indirect", "valence_top_at": "near k = (0, 0.36, 0)", "conduction_bottom_at": "Γ", "least_direct_gap_eV": 3.28, "least_direct_gap_at": "near k = (0, 0.17, 0)", "band_gap_with_spin_orbit_eV": 3.11, "least_direct_gap_with_spin_orbit_eV": 3.26}, "structure": {"cell": {"a": 9.216, "b": 7.872, "c": 5.013, "beta": 97.35}, "sites": [["Sn", "4g", 0, 0.2083, 0], ["Sn", "4i", 0.2881, 0, 0.486], ["O", "4i", 0.1071, 0, 0.1987], ["F", "8j", 0.1768, 0.1816, 0.7046]], "relaxed_in": "r²SCAN+rVV10", "starting_structure": "a measured one from the Crystallography Open Database"}, "ground_state": {"method": "r²SCAN+rVV10", "program": "dft", "energy_above_hull_meV_per_atom": 12, "band_gap_eV": 2.62, "band_gap_with_spin_orbit_eV": 2.61, "magnetic_order": "none"}, "notes_on_the_results": {"notes": ["At their nearest, the two edges' k-points lie 0.28 Å⁻¹ apart.", "The remaining notes are on the crystal's structure and ground state.", "Learned potentials relaxed some other structures of this formula and put them higher, and DFT didn't calculate them, so one may still be lower."]}, "run_times": {"this_property": ["HSE06 single point with band energies, 2 runs (10 atoms): 30 s (30 k-points, bands at 2 k-points) and 37 s (54 k-points, bands at 4 k-points) on 16 vCPUs (AMD EPYC).", "HSE06+SOC single point with band energies (10 atoms, 30 k-points, bands at 2 k-points): 2.2 min on 16 vCPUs (AMD EPYC).", "Together these used 53 vCPU-minutes."]}}